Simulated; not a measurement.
{"formula": "Ca3MgO4", "space_group": "Pmmm", "property": "dielectric response", "method": {"name": "r²SCAN perturbation theory, at 0 K", "program": "dft", "known_error": "In our tests against measurements, in r²SCAN, electronic permittivities of main-group and closed-shell compounds were typically 4% too high (65 crystals)."}, "notes": ["The indices and the reflectance, at normal incidence, hold well below the gap and above the vibrations, and the polarisability is by Clausius and Mossotti's relation. A single permittivity is a mean over directions, and the single index and the reflectance follow from the mean electronic permittivity. The principal indices are listed lowest first, and the birefringence is their spread.", "Tensors have x along a and y in the plane of a and b, and a Born tensor is that of the atom at its site's listed position, with a row for each direction of the field. An element's sites are numbered in the structure's order.", "The listed frequencies are harmonic, at Γ and transverse, with each degenerate set given once, and a negative one is imaginary. Stability away from Γ wasn't calculated.", "The remaining notes are on the crystal's structure and ground state.", "The gap in r²SCAN is typically 20 to 30% too narrow, by our tests."], "values": {"static_permittivity": null, "electronic_permittivity": 3.47, "ionic_permittivity": null, "refractive_index": 1.86, "principal_refractive_indices": [1.862, 1.864, 1.866], "birefringence": 0.004, "reflectance_below_the_gap": 0.091, "electronic_polarisability_Å3_per_formula_unit": 11.0, "static_permittivity_tensor": null, "electronic_permittivity_tensor": [[3.47, 0, 0], [0, 3.48, 0], [0, 0, 3.47]], "born_charges_e": [{"site": "Ca1", "mean": 2.33, "tensor": [[2.27, 0, 0], [0, 2.44, 0], [0, 0, 2.3]]}, {"site": "Ca2", "mean": 2.32, "tensor": [[2.34, 0, 0], [0, 2.28, 0], [0, 0, 2.35]]}, {"site": "Mg", "mean": 2.12, "tensor": [[2.11, 0, 0], [0, 2.12, 0], [0, 0, 2.12]]}, {"site": "O1", "mean": -2.34, "tensor": [[-2.31, 0, 0], [0, -2.41, 0], [0, 0, -2.3]]}, {"site": "O2", "mean": -2.28, "tensor": [[-2.4, 0, 0], [0, -2.06, 0], [0, 0, -2.4]]}, {"site": "O3", "mean": -2.23, "tensor": [[-2.18, 0, 0], [0, -2.32, 0], [0, 0, -2.2]]}], "infrared_active_frequencies_cm-1": [-102, 155, 212, 214, 242, 243, 256, 324, 329, 334, 345, 372, 428, 449, 539], "permittivity_that_each_adds": null, "other_optical_frequencies_cm-1": [205, 226, 246, 325, 398, 464], "highest_polar_longitudinal_frequency_cm-1": 614}, "structure": {"cell": {"a": 3.284, "b": 4.7, "c": 6.607}, "sites": [["Ca", "1a", 0, 0, 0], ["Ca", "2t", 0.5, 0.5, 0.2577], ["Mg", "1c", 0, 0, 0.5], ["O", "1e", 0, 0.5, 0], ["O", "1g", 0, 0.5, 0.5], ["O", "2s", 0.5, 0, 0.2707]], "relaxed_in": "r²SCAN", "starting_structure": "a calculated one from the Open Quantum Materials Database"}, "ground_state": {"method": "r²SCAN", "program": "dft", "energy_above_hull_meV_per_atom": 85, "magnetic_order": "none"}, "notes_on_the_results": {"notes": ["The static permittivity is too unsure to count as a result. A vibration at Γ is imaginary, at 102i cm⁻¹, so in r²SCAN the crystal would distort, unless zero-point motion or heat holds it. The ions' response holds only at a minimum. Moving the atoms along the vibration at 102i cm⁻¹ would lower the space group to Pmm2. From the electrons and the real vibrations alone, the static permittivity would be 16.3 along a, 8.82 along b and 15.4 along c, with a mean of 13.5. That leaves out a polar vibration that came out imaginary or at zero, so a real crystal's value may be far higher for a field along that vibration's dipole.", "The lowest optical vibration's kinetic energy is 53% O and 47% Mg, and the highest one's 87% O.", "By site, the lowest vibration's kinetic energy is 52% O2 and 47% Mg.", "The structure's symmetry forbids piezoelectricity."]}, "run_times": {"this_property": ["r²SCAN DFPT Γ-point phonons, permittivity and Born charges with their ground state (8 atoms, 96 k-points, further k-points of its own for the field's response): 16 s on 16 vCPUs (AMD EPYC)."]}}